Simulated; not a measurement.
{"material": "GaN with Ca on 18.8% of the cation sites and compensating vacancies on 6.25% of the N sites, stress-free", "series": ["Wurtzites with 9 Ca on cation sites and 3 anion vacancies, in a cell of 48 formula units, stress-free: the host changes", "GaN with 9 X on cation sites and 3 anion vacancies, in a cell of 48 formula units, stress-free: the element X changes", "GaN with 3n Ca on cation sites and n anion vacancies, in a cell of 48 formula units, stress-free: the number n changes"], "method": "Plane-wave PAW DFT in our DFT code, with static nuclei, in a neutral periodic cell of 48 formula units, Ga39Ca9N45. Structures were searched with the learned potential PET-MAD, which also proposed the steps, and relaxed on r²SCAN+rVV10's forces at the k-point (¼, ¼, ¼). Values in r²SCAN, PBEsol and LDA are each relaxed again in that functional, on its own lattice, and HSE06's are single points on the r²SCAN+rVV10 structures. Energies, gaps and charges are taken on four k-points that include Γ, after a search for lower electronic states, which also tries spin in the main method, and in the others if the gap is narrow. A gap is between the last filled and the first empty level there, a defect's included. The smooth cutoff is centred at 570 eV, or 510 eV in HSE06. The cell's size and c/a are free, and it keeps its hexagonal or cubic shape. The cations are in one fixed quasi-random arrangement. Coordinations are Hoppe's effective ones, with their weighted bond lengths. PET-MAD tried each compensating vacancy or guest anion on each site in turn, separately in each stress-free phase. The layered structure is the wurtzite's own cell, relaxed with each column's mean buckling held at zero, so it needn't be a minimum. Rock salt and zinc blende have a quasi-random arrangement of their own. Two cells' levels are lined up by the mean electrostatic potential at their N atoms. There is no vibrational, surface or interface energy.", "known_errors": ["The checks against measurements give mean differences, for r²SCAN+rVV10 unless another method is named. Our marks were set beforehand. A value's is in brackets, and changes between compositions or stresses have to be within 50% of their size, with 80% going the right way.", "The lattice constant a, against AlScN and GaScN films: 0.8% off on 13 values (mark 1%); the changes are 31% off; 9 of 9 go the right way. This met our marks.", "The ratio c/a, against AlScN, AlBN, GaScN and ZnMgO films: 0.9% off on 20 values (mark 1.5%); the changes are 33% off; 12 of 12 go the right way. This met our marks.", "The HSE06 gap, against AlScN, AlBN, AlYN and ZnMgO films: 12% off on 13 values (mark 10%); the changes are 39% off; 7 of 8 go the right way. This missed our marks.", "The dopant's share past which rock salt is lower than wurtzite, against where it first appears in films: 33% off on 4 values (mark 25%). This missed our marks. It's 49% against 35 to 40% in AlScN, 37% against 58% in ZnMgO, and 19% against 30% in AlCrN.", "Other dopants weren't checked, nor the effects of vacancies or strain.", "VASP's r²SCAN+rVV10 differs by 1% on 7 energies (of 339 meV per formula unit on average).", "In undoped crystals, on 33 energies (of 350 meV per formula unit on average), the differences from the RPA are 3% for r²SCAN+rVV10, 5% for r²SCAN, 9% for PBEsol, 6% for LDA and 4% for HSE06.", "A doped cell's stress-free phases are searched twice, the second time harder. So a lower form may remain.", "Another quasi-random arrangement of the dopants changed 36 energies between phases by 5% on average, and 27 meV per formula unit at most."], "doubts": ["Some of these results are doubtful; see the notes after them."], "energy_over_the_wurtzite_phase_meV_per_formula_unit": {"layered hexagonal (held flat)": {"r²SCAN+rVV10": 293.3, "r²SCAN": 301.5, "PBEsol": 275.2, "LDA": 280.6, "HSE06": 303.4, "methods_agree_on_the_sign": "yes"}, "rock salt": {"r²SCAN+rVV10": 421.5, "PBEsol": 397.0, "LDA": 399.6, "HSE06": 472.9, "methods_agree_on_the_sign": "yes among these, but there is no value in r²SCAN"}, "zinc blende": {"r²SCAN+rVV10": 80.6, "r²SCAN": 80.9, "PBEsol": 74.2, "LDA": 75.4, "HSE06": 88.6, "methods_agree_on_the_sign": "yes"}}, "lowest_of_these": {"r²SCAN+rVV10": "wurtzite", "r²SCAN": "wurtzite", "PBEsol": "wurtzite", "LDA": "wurtzite", "HSE06": "wurtzite"}, "changes": {"from": "GaN, stress-free", "the layered hexagonal (held flat) phase's energy over the wurtzite phase's, in meV per formula unit": {"r²SCAN+rVV10": -196.9, "r²SCAN": -193.9, "PBEsol": -192.9, "LDA": -206.4, "HSE06": -186.3, "methods_agree_on_the_sign": "yes"}, "the rock salt phase's energy over the wurtzite phase's, in meV per formula unit": {"r²SCAN+rVV10": -469.8, "PBEsol": -463.5, "LDA": -481.0, "HSE06": -482.2, "methods_agree_on_the_sign": "yes among these, but there is no value in r²SCAN"}, "the zinc blende phase's energy over the wurtzite phase's, in meV per formula unit": {"r²SCAN+rVV10": 66.9, "r²SCAN": 66.9, "PBEsol": 62.6, "LDA": 64.6, "HSE06": 69.7, "methods_agree_on_the_sign": "yes"}, "the wurtzite phase's gap, in eV": {"r²SCAN+rVV10": -1.72, "r²SCAN": -1.66, "PBEsol": -1.47, "LDA": -1.7, "HSE06": -1.9, "methods_agree_on_the_sign": "yes"}, "the wurtzite phase's last filled and first empty levels, in eV": {"HSE06": [0.0, -1.9]}}, "phases": {"wurtzite": {"search": "PET-MAD relaxed 243 starts, of which 209 kept this phase, and r²SCAN+rVV10 refined 7.", "r²SCAN+rVV10": {"a_A": 3.278, "c_A": 5.277, "c_over_a": 1.61, "mean_u": 0.3891, "least_and_most_buckling_of_a_column_A": [-0.06, 0.96], "volume_per_cation_site_A3": 24.56, "by_element": {"Ga": {"coordination": 3.8, "bond_A": 1.944, "bader_charge_e": 1.61}, "Ca": {"coordination": 3.6, "bond_A": 2.301, "bader_charge_e": 1.45}, "N": {"coordination": 3.6, "bond_A": 1.957, "bader_charge_e": -1.68}}}, "r²SCAN": {"a_A": 3.287, "c_A": 5.291}, "PBEsol": {"a_A": 3.283, "c_A": 5.283}, "LDA": {"a_A": 3.25, "c_A": 5.231}, "gap_eV": {"r²SCAN+rVV10": 0.65, "r²SCAN": 0.7, "PBEsol": 0.42, "LDA": 0.43, "HSE06": 1.36}, "lowest_sites_found": [{"what": "anion vacancy", "bonded_sites": ["Ca", "Ga", "Ga", "Ga"], "nearest_dopant_A": 2.0, "nearest_vacancy_A": 3.2}, {"what": "anion vacancy", "bonded_sites": ["Ca", "Ca", "Ca", "Ga"], "nearest_dopant_A": 2.0, "nearest_vacancy_A": 3.2}, {"what": "anion vacancy", "bonded_sites": ["Ca", "Ca", "Ga", "Ga"], "nearest_dopant_A": 2.0, "nearest_vacancy_A": 5.7}]}, "layered hexagonal (held flat)": {"r²SCAN+rVV10": {"a_A": 3.397, "c_A": 4.759, "c_over_a": 1.401, "mean_u": 0.5, "least_and_most_buckling_of_a_column_A": [0.0, 0.0], "volume_per_cation_site_A3": 23.78, "by_element": {"Ga": {"coordination": 3.5, "bond_A": 1.95, "bader_charge_e": 1.63}, "Ca": {"coordination": 3.9, "bond_A": 2.291, "bader_charge_e": 1.42}, "N": {"coordination": 3.4, "bond_A": 1.968, "bader_charge_e": -1.7}}}, "r²SCAN": {"a_A": 3.401, "c_A": 4.795}, "PBEsol": {"a_A": 3.41, "c_A": 4.737}, "LDA": {"a_A": 3.377, "c_A": 4.686}, "gap_eV": {"r²SCAN+rVV10": 0.7, "r²SCAN": 0.7, "PBEsol": 0.38, "LDA": 0.49, "HSE06": 1.33}, "last_filled_and_first_empty_levels'_shifts_from_the_wurtzite_phase_eV": {"HSE06": [0.4, 0.36]}}, "rock salt": {"search": "PET-MAD relaxed 507 starts, of which 59 kept this phase, and r²SCAN+rVV10 refined 7.", "r²SCAN+rVV10": {"a_A": 4.425, "volume_per_cation_site_A3": 21.66, "by_element": {"Ga": {"coordination": 4.4, "bond_A": 2.03, "bader_charge_e": 1.62}, "Ca": {"coordination": 5.5, "bond_A": 2.419, "bader_charge_e": 1.46}, "N": {"coordination": 4.2, "bond_A": 2.051, "bader_charge_e": -1.7}}}, "PBEsol": {"a_A": 4.427}, "LDA": {"a_A": 4.378}, "gap_eV": {"r²SCAN+rVV10": 1.22, "PBEsol": 0.85, "LDA": 1.0, "HSE06": 1.91}, "last_filled_and_first_empty_levels'_shifts_from_the_wurtzite_phase_eV": {"HSE06": [0.24, 0.79]}, "lowest_sites_found": [{"what": "anion vacancy", "bonded_sites": ["Ga", "Ga", "Ga", "Ga", "Ga", "Ga"], "nearest_dopant_A": 3.8, "nearest_vacancy_A": 5.4}, {"what": "anion vacancy", "bonded_sites": ["Ca", "Ca", "Ga", "Ga", "Ga", "Ga"], "nearest_dopant_A": 2.2, "nearest_vacancy_A": 3.1}, {"what": "anion vacancy", "bonded_sites": ["Ca", "Ga", "Ga", "Ga", "Ga", "Ga"], "nearest_dopant_A": 2.2, "nearest_vacancy_A": 3.1}]}, "zinc blende": {"search": "PET-MAD relaxed 211 starts, of which 211 kept this phase, and r²SCAN+rVV10 refined 9.", "r²SCAN+rVV10": {"a_A": 4.615, "volume_per_cation_site_A3": 24.58, "by_element": {"Ga": {"coordination": 3.8, "bond_A": 1.941, "bader_charge_e": 1.59}, "Ca": {"coordination": 3.3, "bond_A": 2.265, "bader_charge_e": 1.43}, "N": {"coordination": 3.5, "bond_A": 1.954, "bader_charge_e": -1.66}}}, "r²SCAN": {"a_A": 4.628}, "PBEsol": {"a_A": 4.622}, "LDA": {"a_A": 4.574}, "gap_eV": {"r²SCAN+rVV10": 1.01, "r²SCAN": 1.04, "PBEsol": 0.71, "LDA": 0.79, "HSE06": 1.73}, "last_filled_and_first_empty_levels'_shifts_from_the_wurtzite_phase_eV": {"HSE06": [-0.07, 0.29]}, "lowest_sites_found": [{"what": "anion vacancy", "bonded_sites": ["Ca", "Ca", "Ga", "Ga"], "nearest_dopant_A": 2.0, "nearest_vacancy_A": 3.3}, {"what": "anion vacancy", "bonded_sites": ["Ca", "Ca", "Ga", "Ga"], "nearest_dopant_A": 2.0, "nearest_vacancy_A": 3.3}, {"what": "anion vacancy", "bonded_sites": ["Ca", "Ca", "Ga", "Ga"], "nearest_dopant_A": 2.0, "nearest_vacancy_A": 4.6}]}}, "r²SCAN+rVV10_structure_of_the_wurtzite_phase": {"cell_A": [[9.835, 0.0, 0.0], [0.0, 11.357, 0.0], [0.0, 0.0, 10.554]], "fractional_positions": {"Ga": "0.9990 0.9966 0.0009; 0.1653 0.2451 0.0048; 0.9982 0.1678 0.2507; 0.1483 0.4147 0.2482; 0.9993 0.9980 0.5033; 0.1587 0.2590 0.5017; 0.9966 0.1619 0.7562; 0.1251 0.3957 0.7659; 0.9977 0.5051 0.0034; 0.1576 0.7501 0.0023; 0.0068 0.6772 0.2486; 0.1565 0.9220 0.2563; 0.9990 0.5024 0.5036; 0.1605 0.7485 0.5026; 0.9975 0.6720 0.7541; 0.1598 0.9154 0.7553; 0.5027 0.2415 0.0004; 0.3322 0.1858 0.2548; 0.4998 0.4117 0.1765; 0.5109 0.2179 0.5147; 0.3325 0.1608 0.7600; 0.3157 0.4956 0.0152; 0.4975 0.7184 0.9896; 0.5028 0.9417 0.2588; 0.5063 0.7464 0.5153; 0.5058 0.9246 0.7088; 0.8328 0.2459 0.0045; 0.6765 0.1690 0.2539; 0.6790 0.9946 0.4935; 0.8396 0.2500 0.5108; 0.6738 0.1643 0.7552; 0.8297 0.4158 0.7603; 0.6722 0.5063 0.0030; 0.8468 0.7545 0.0025; 0.8450 0.9240 0.2530; 0.7061 0.5198 0.5310; 0.8415 0.7529 0.5043; 0.6781 0.6770 0.7551; 0.8426 0.9158 0.7513", "Ca": "0.3350 0.9835 0.0188; 0.3231 0.0102 0.4799; 0.4850 0.4084 0.7700; 0.3466 0.6872 0.2413; 0.3590 0.4663 0.4265; 0.3218 0.6583 0.7240; 0.6548 0.9796 0.0066; 0.8232 0.4310 0.2526; 0.6553 0.7095 0.2498", "N": "0.0025 0.0084 0.1879; 0.1608 0.2517 0.1892; 0.0020 0.1647 0.4422; 0.1411 0.4134 0.4349; 0.0015 0.0053 0.6888; 0.1679 0.2488 0.6906; 0.0008 0.1655 0.9404; 0.1599 0.4126 0.9407; 0.0166 0.5185 0.1808; 0.1569 0.7678 0.1836; 0.9970 0.6628 0.4388; 0.1415 0.9037 0.4359; 0.0010 0.5025 0.6943; 0.1423 0.7617 0.6846; 0.9994 0.6626 0.9366; 0.1503 0.9071 0.9355; 0.3275 0.0179 0.2397; 0.5072 0.2424 0.1893; 0.3427 0.2250 0.4359; 0.3346 0.9963 0.7137; 0.5022 0.2274 0.6891; 0.3332 0.1795 0.9404; 0.4945 0.4168 0.9792; 0.3242 0.4816 0.2036; 0.4917 0.8282 0.1175; 0.3384 0.6636 0.4790; 0.5210 0.9030 0.4414; 0.5177 0.7613 0.7047; 0.3250 0.6535 0.9525; 0.6763 0.0066 0.2175; 0.8361 0.2405 0.1864; 0.6764 0.1670 0.4447; 0.8306 0.4141 0.4678; 0.6775 0.0019 0.6889; 0.8370 0.2512 0.6976; 0.6669 0.1763 0.9355; 0.8342 0.4167 0.9470; 0.6357 0.5246 0.1817; 0.8553 0.7664 0.1834; 0.6714 0.6664 0.4633; 0.8397 0.9147 0.4420; 0.6727 0.5087 0.7058; 0.8384 0.7530 0.6901; 0.6758 0.6692 0.9394; 0.8472 0.9101 0.9317"}}, "notes_on_the_results": {"doubts": ["In r²SCAN, the rock salt phase distorted past our own limit of 0.40 Å rms. It ended 0.48 Å rms from that lattice's sites."]}, "run_times": ["one phase's search with PET-MAD, and its r²SCAN+rVV10 relaxations in our DFT code, 6 runs (93 atoms): 480 to 6,003 s each on 8 vCPUs (AMD EPYC, AMD EPYC 9755, Intel Xeon).", "one route's r²SCAN+rVV10 relaxations and elastic bands in our DFT code, with starts and steps from PET-MAD (93 atoms): 1,025 s on 8 vCPUs (AMD EPYC 9755).", "r²SCAN+rVV10 single points in our DFT code, with a search for lower electronic states and Bader charges (93 atoms): 660 s on 8 vCPUs (AMD EPYC 9755).", "the phases, bands and saddle relaxed again in r²SCAN, in our DFT code, with steps from PET-MAD (93 atoms): 233 s on 8 vCPUs (AMD EPYC 9755).", "r²SCAN single points in our DFT code, with a search for lower electronic states (93 atoms): 70 s on 8 vCPUs (AMD EPYC 9755).", "the phases, bands and saddle relaxed again in PBEsol, in our DFT code, with steps from PET-MAD (93 atoms): 257 s on 8 vCPUs (AMD EPYC 9755).", "PBEsol single points in our DFT code, with a search for lower electronic states (93 atoms): 335 s on 8 vCPUs (AMD EPYC 9755).", "the phases, bands and saddle relaxed again in LDA, in our DFT code, with steps from PET-MAD (93 atoms): 247 s on 8 vCPUs (AMD EPYC 9755).", "LDA single points in our DFT code, with a search for lower electronic states (93 atoms): 261 s on 8 vCPUs (AMD EPYC 9755).", "HSE06 single points in our DFT code, with a search for lower electronic states (93 atoms): 95 s on one H100."]}